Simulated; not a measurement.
{"formula": "Tl2MnBr2Cl2", "space_group": "C2/m", "property": "magnetic ground state among collinear orders", "method": {"name": "r²SCAN+U+rVV10 (U = 1.7 eV on Mn)", "program": "dft", "known_error": "On oxides and halides with a U in our tests, it told rightly whether a magnet has a net moment or is an antiferromagnet in 158 of 184, missed measured ordered moments by 0.3 μB on average, and gave an order to 10 of 11 that really have none. Its competing phases and elements may have used any of our builds. Put on one zero, their energies agreed within 0.13 meV per atom in nine of ten, but about one magnetic run in fifty ended in another state."}, "notes": ["The moments are spins alone, and a site's is that within a sphere whose radius is about 0.4 of its atom's shortest bond.", "The values with spin–orbit coupling rest on a further run, with no atom moved and the spins started along c. All the others leave it out.", "In our tests on five chlorides and bromides, the gap in r²SCAN with a U was up to 1.5 eV too narrow.", "With spin–orbit coupling a gap in r²SCAN+U+rVV10 is usually too narrow, so it needn't be nearer the real one than the gap without."], "caution": "Some of these results are doubtful; see the notes after them.", "structure": {"cell": {"a": 15.185, "b": 4.04, "c": 7.457, "beta": 116.52}, "sites": [["Tl", "4i", 0.1546, 0, 0.6793], ["Mn", "2a", 0, 0, 0], ["Br", "4i", 0.4837, 0, 0.7373], ["Cl", "4i", 0.1797, 0, 0.1212]], "relaxed_in": "r²SCAN+U+rVV10 (U = 1.7 eV on Mn)", "starting_structure": "a calculated one from the Alexandria database"}, "values": {"magnetic_order": "antiferromagnetic", "kind_of_order_is_decided_in_this_method": true, "net_moment_μB_per_formula_unit": 0.0, "site_moments_μB": {"Mn": [4.44, -4.44]}, "with_spin_orbit": {"sizes_of_spin_moments_μB": {"Mn": 4.43}}, "without_it_on_the_same_k_points": {"sizes_of_spin_moments_μB": {"Mn": 4.44}}, "list_of_orders": [{"order": "the ground state's order (spins opposed in all of the Mn–Mn pairs at 4.04 Å, all at 7.46 Å and half at 7.86 Å)", "energy_meV_per_magnetic_atom": -2.7}, {"order": "spins opposed in all of the Mn–Mn pairs at 4.04 Å, none at 7.46 Å and half at 7.86 Å", "energy_meV_per_magnetic_atom": -2.5}, {"order": "spins opposed in none of the Mn–Mn pairs at 4.04 Å, none at 7.46 Å and all at 7.86 Å", "energy_meV_per_magnetic_atom": -1.7}, {"order": "spins opposed in none of the Mn–Mn pairs at 4.04 Å, all at 7.46 Å and none at 7.86 Å", "energy_meV_per_magnetic_atom": -1.1}, {"order": "parallel spins", "energy_meV_per_magnetic_atom": 0}]}, "ground_state": {"method": "r²SCAN+U+rVV10", "program": "dft", "energy_above_hull_meV_per_atom": 48}, "notes_on_the_results": {"notes": ["By their coarse meshes of k-points, the list's energies can be several meV off.", "Spins are opposed in all of the Mn–Mn pairs at 4.04 Å. The spins form alternating (1 1 −1) layers, 3.6 Å apart.", "This is the lowest state found from six collinear starts. The list's distances and energies, per Mn, are from rougher runs with fewer k-points, on the structure relaxed from parallel spins. With the two compared states relaxed and with the full k-points, this state lies 2.4 meV per Mn below parallel spins. The list leaves out further states, from −0.9 up."]}}